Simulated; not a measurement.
{"material": "I4₁/amd YSi₂(001) on P4/mmm MnPt(001)", "family": "joints between two conductors", "design": {"substrate": "MnPt", "film": "YSi2", "fit": 1}, "method": "One abrupt interface between two stoichiometric slabs in vacuum, at 0 K, with the film strained to the substrate. Indices are on the axes of each space group's standard setting. Each crystal was relaxed beforehand in r²SCAN+rVV10 in VASP. The learned potential PET-MAD ranked its faces and endings, and with D3 chose the arrangement, and but for magnetic metals and some other magnets set the film's thinning and inner displacements and each slab's far face, which DFT holds as they are. r²SCAN+rVV10 in our DFT code (PAW, 480 eV, dipole correction) relaxed up to 6 Å on each side of the interface, and the same atoms of each slab alone, for up to three pairs of endings. The values are those of the pair with the highest work of separation less the cost of its two cuts, which is the potential's less what the bare slabs gain in DFT.", "check_against_measurements": {"summary": "The works were compared with published values for 30 pairs. The 6 pairs of solid elements, whose values rest on estimated surface energies, were 0.27 J/m² off (root mean square), but the 24 of a metal on a carbide, nitride or boride, mostly measured as liquid drops and then raised by 28% (the median by which the solid metals' calculated surface energies exceed their liquids' measured surface tensions), were 1.3 J/m² too high on average, and their differences hardly beat predicting none (1.15 against 1.26 J/m²). The work functions of 41 faces, nearly all of elements, were 0.31 eV off, and 0.11 eV too low on average. Works between other compounds, and the distance, are unchecked. About a fifth of the library was added after this comparison: most of its magnets, ordered alloys and semimetals, every crystal of over 24 atoms, and those with Pr, Nd or a noble gas.", "properties": {"work of separation": {"bar": "missed, with an error in a change of 1.18 J/m², against a bar of 0.45 and 1.44 for predicting no change", "least_change_taken_as_resolved": "1.45 J/m²"}, "contact potential": {"bar": "missed, with an error in a change of 0.41 eV, against a bar of 0.30 and 0.82 for predicting no change", "least_change_taken_as_resolved": "0.45 eV"}}}, "warnings": ["r²SCAN often makes a magnetic metal's moments too large, as it may MnPt's.", "Nothing tests how far the two crystals would react in time, or whether this interface could be grown. Other faces, endings or oxygen contents can give very different values."], "substrate": {"formula": "MnPt", "space_group": "P4/mmm", "lattice_lengths_A": [2.826, 2.826, 3.649], "face": "(001)", "cells_in_the_ending": 1, "outer_planes_before_relaxing": "Pt₂, Mn₂ at 1.8 Å", "on_the_relaxed_bare_face": "each element's outermost atom lies at a depth of 0.0 Å for Pt and 1.7 Å for Mn", "bare_work_function_eV": 5.15}, "film": {"formula": "YSi2", "space_group": "I4_1/amd", "lattice_lengths_A": [3.953, 3.953, 14.593], "face": "(001)", "cells_in_the_ending": 1, "outer_planes_before_relaxing": "Si, Y at 1.2 Å, Si at 2.4 Å", "on_the_relaxed_bare_face": "each element's outermost atom lies at a depth of 0.0 Å for Si and 1.1 Å for Y", "note": "The lattice lengths are the unstrained crystal's, and the bare levels the strained film's.", "bare_work_function_eV": 4.5}, "fit": "1 cell of YSi₂(001) on 1 of MnPt(001), with [100] along [110], in 16.0 Å² and 28 atoms; the film is strained by +1.1% and +1.1% in the plane and −1.6% along its normal", "values": {"work_of_separation_J_per_m2": 4.8, "shortest_distance_across_A": 2.39, "contact_potential_eV": -0.65}, "standard_errors": {}, "definitions": {"work_of_separation_J_per_m2": "The energy to part the interface into two relaxed slabs, with the film still strained.", "shortest_distance_across_A": "The shortest distance between an atom of the substrate and one of the film.", "contact_potential_eV": "The film's work function less the substrate's, on the bare faces that join."}, "search": ["the learned potential PET-MAD, with D3's dispersion, relaxed 32 placings of 2 pairs of endings, and has a work of separation of 4.40 J/m² for this one", "MnPt ends, before relaxing and in one cell of its face, in Pt₂, Mn₂ at 1.8 Å", "YSi₂ ends, before relaxing and in one cell of its face, in Si, Y at 1.2 Å, Si at 2.4 Å", "the potential has no spin, and was given V in place of Mn", "in the search, magnetic MnPt kept its bulk's structure throughout"], "other_endings": ["in the same DFT with MnPt ending in Mn₂, Pt₂ at 1.8 Å, which ranks 1.58 J/m² behind: contact potential +0.01 eV and work of separation 3.38 J/m², with a bare work function of 4.49 eV for MnPt and Si–Mn nearest across (its joined cell's furthest atom, of Si, moved 0.07 Å)"], "bonding": "shortest distance across 2.39 Å (Si–Pt, the film's atom first); contacts within 1.17 times their covalent radii and 0.7 Å of both atoms' shortest: Si–Pt 25.1 per nm² at 2.39–2.42 Å", "magnetism": ["bulk MnPt is antiferromagnetic, with 4.0 µB on Mn, which came lowest from 6 collinear starts in VASP's r²SCAN before it was relaxed, by 72 meV for each magnetic atom; longer and non-collinear orders weren't tried, and the real crystal's may differ", "in our DFT code's spheres, which differ from VASP's, its magnetic atoms nearest the interface have 4.0 µB on Mn, against 3.9 µB on Mn at the bare face; inside the slab they have 4.0 µB on Mn", "MnPt's cells are counted as magnetic ones, and its slab's moments needn't cancel", "with spins started as in the bulk, the joined cell has 0.0 µB, and its parts 0.0"], "moments_of_the_structures_atoms_bohr_magnetons": [4.27, -4.27, 0.0, -0.0, 4.03, -4.03, 0.0, 0.0, 4.02, -4.03, -0.0, -0.0, 4.03, -3.98, 0.02, 0.02, -0.0, -0.0, -0.0, -0.01, -0.01, -0.01, -0.01, -0.0, -0.0, 0.0, 0.01, -0.01], "structure": {"cell_A": [[3.996, 0.0, 0.0], [0.0, 3.996, 0.0], [0.0, 0.0, 40.32]], "symbols": "Mn Mn Pt Pt Mn Mn Pt Pt Mn Mn Pt Pt Mn Mn Pt Pt Si Y Si Si Y Si Si Y Si Si Y Si", "substrate_atoms": 16, "positions_from_the_learned_potential_A": [[0.0, 0.0, 6.68], [2.0, 2.0, 6.68], [2.0, 0.0, 8.5], [0.0, 2.0, 8.5], [0.0, 0.0, 10.33], [2.0, 2.0, 10.33], [2.0, 0.0, 12.15], [0.0, 2.0, 12.15], [0.0, 0.0, 13.98], [2.0, 2.0, 13.98], [2.0, 0.0, 15.8], [0.0, 2.0, 15.8], [0.0, 0.0, 17.62], [2.0, 2.0, 17.62], [2.0, 0.0, 19.45], [0.0, 2.0, 19.45], [2.01, 3.99, 33.64], [0.02, 1.99, 32.56], [2.02, 3.99, 31.36], [0.02, 3.99, 30.14], [2.02, 1.99, 28.95], [0.03, 3.99, 27.84], [0.02, 1.99, 26.62], [2.02, 3.99, 25.48], [0.01, 2.0, 24.31], [2.0, 2.0, 23.12], [0.0, 0.0, 21.99], [2.0, 2.0, 20.82]], "relaxed_positions_A": [[0.0, 0.0, 6.68], [2.0, 2.0, 6.68], [2.0, 0.0, 8.5], [0.0, 2.0, 8.5], [0.0, 0.0, 10.33], [2.0, 2.0, 10.33], [2.0, 0.0, 12.15], [0.0, 2.0, 12.15], [0.0, 0.0, 13.98], [2.0, 2.0, 13.98], [2.0, 0.0, 15.79], [0.0, 2.0, 15.79], [0.0, 0.0, 17.62], [2.0, 2.0, 17.6], [2.0, 0.0, 19.51], [0.0, 2.0, 19.47], [2.01, 3.99, 33.71], [0.02, 1.99, 32.63], [2.02, 3.99, 31.43], [0.02, 3.99, 30.21], [2.02, 2.0, 29.02], [0.02, 3.99, 27.91], [0.02, 2.0, 26.7], [2.02, 3.99, 25.51], [0.01, 2.0, 24.37], [2.01, 2.0, 23.13], [0.01, -0.0, 22.06], [2.0, 2.0, 20.83]], "largest_force_eV_per_A": 0.038}, "run_times": ["structure search with the learned potential PET-MAD and D3 (28 atoms): 79 s on 16 vCPUs (AMD EPYC).", "r²SCAN+rVV10 relaxation of a slab in our DFT code, 5 runs (12 to 28 atoms): 29 to 136 s each on 16 vCPUs (AMD EPYC, Intel Xeon).", "r²SCAN+rVV10 single point of a slab in our DFT code, 5 runs (12 to 28 atoms): 10 to 140 s each on 16 vCPUs (AMD EPYC, Intel Xeon)."]}